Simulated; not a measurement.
{"formula": "CrB2O6", "space_group": "Ibam", "property": "large polarons", "method": {"name": "r²SCAN, by Fröhlich's model and Feynman's solution of it, from the band masses, the Born charges and the vibrations at Γ", "program": "dft", "known_error": "In our tests on six simple semiconductors and halides, the electrons' coupling lay within 20% of the value that follows from measurements in five (listed by Devreese, arXiv:cond-mat/0004497) and was half of it in CuCl (whose measured phonon we took from memory), and holes, edges of d or f bands and compounds of Pb, Bi or Po weren't tested."}, "notes": ["Masses are in electron masses, at the polar phonons' energy from each band edge, and α is the Fröhlich coupling. The model leaves out short-range forces, which can trap a carrier whatever its α.", "Here k is in the reciprocal vectors of the cell that is given.", "The remaining notes are on the crystal's structure and ground state.", "The gap in r²SCAN is typically 20 to 30% too narrow, by our tests."], "caution": "Some of these results are doubtful; see the notes after them.", "values": {"electron_frohlich_coupling": null, "electron_polaron_binding_meV": null, "electron_polaron_mass_m_e": null, "hole_frohlich_coupling": null, "hole_polaron_binding_meV": null, "hole_polaron_mass_m_e": null, "mean_longitudinal_polar_phonon_meV": null}, "structure": {"cell": {"a": 4.385, "b": 10.052, "c": 8.653}, "sites": [["Cr", "4a", 0, 0, 0.25], ["B", "8j", 0.1337, 0.1857, 0], ["O", "8j", 0.1833, 0.7979, 0], ["O", "16k", 0.2172, 0.0936, 0.139]], "relaxed_in": "r²SCAN", "starting_structure": "a calculated one from the Alexandria database"}, "ground_state": {"method": "r²SCAN", "program": "dft", "energy_above_hull_meV_per_atom": 86, "magnetic_order": "none"}, "notes_on_the_results": {"notes": ["A vibration at Γ is too near zero to tell whether the crystal would distort. It lies at 20i cm⁻¹, and its kinetic energy is 95% O.", "ε∞ is 4.29. What follows is for the undistorted crystal, and leaves out any vibration that stays imaginary with the long wave's own field. By the others, 1/ε∞ − 1/ε₀, as a mean over directions, is 0.151. The longitudinal polar modes that screen most lie between 56 and 162 meV. Of all this, only ε∞ counts as a value.", "Electrons, at the zone-boundary point k = (0, 1, 0): the conductivity mass is 5.1, and α uses ⟨√m⟩² = 6.1. Summed over the polar modes, α is 4.35, and with a mean phonon of 100 meV the length √(ħ/2mω) is 2.5 Å. The polaron is bound by 462 meV, and its mass is 22. With the band's anisotropy, the coupling is taken to add to the polaron's mass as α = 5.16 would in a round band. By direction and band, the masses run from about 3.4 to 19 or more, so one mass stands for them only roughly. The polaron's binding and mass are unsure, and α is rough, since the length is too short for a model that treats the crystal as a continuum. None of these numbers for the electrons counts as a value, since the crystal may distort.", "Holes, at the zone-boundary point k = (0, 1, 0): the conductivity mass is 3.4, and α uses ⟨√m⟩² = 4.8. Summed over the polar modes, α is 3.75, and with a mean phonon of 100 meV the length √(ħ/2mω) is 2.8 Å. The polaron is bound by 395 meV, and its mass is 38. With the band's anisotropy, the coupling is taken to add to the polaron's mass as α = 6.67 would in a round band. By direction and band, the masses run from about 1.1 to 24 or more, so one mass stands for them only roughly. The polaron's binding and mass are unsure, and α is rough, since the length is too short for a model that treats the crystal as a continuum. None of these numbers for the holes counts as a value, since the crystal may distort."]}, "run_times": {"this_property": ["r²SCAN DFPT Γ-point phonons, permittivity and Born charges with their ground state (18 atoms, 80 k-points, further k-points of its own for the field's response): 41 s on 16 vCPUs (Intel Xeon).", "r²SCAN single point with band energies (18 atoms, 72 k-points, bands at 56 k-points): 8 s on 16 vCPUs (Intel Xeon).", "Together these used 13 vCPU-minutes."]}}